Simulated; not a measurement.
{"film": "amorphous In–Ga–Zn oxide (In:Ga:Zn = 10:1:1)", "defect": "one added F", "series": "Added F atoms in amorphous In–Ga–Zn oxide (In:Ga:Zn = 10:1:1), from site to site", "method": "Plane-wave PAW DFT in our DFT code, at the one k-point (¼, ¼, ¼) and at the film's own fixed lattice. r²SCAN found the structures, with the middle of a smooth cutoff at 330 eV in the searches and then at 540 eV. HSE06, DD-PBE0 and HISS are single points at those structures, at 510 eV. DD-PBE0 has 1/ε∞ = 0.25 of exact exchange, by the film's calculated ε∞, and HISS is a double range-separated hybrid. An even number of electrons was relaxed without spin, and then tested for a lower magnetic state in r²SCAN, but not in the hybrids. \"HSE06, relaxed\" is no single point, but has each structure converged again in HSE06. At each charge DFT relaxed starting structures about the site. Where a first round of those gave a form of the wanted sort, with an even number of electrons, a learned potential proposed more. The lowest form of that sort was taken, which needn't be the lowest in the cell. Where hops were searched, it then settled, step by step, into any lower minimum that it reaches with its charge kept, either over less than 0.2 eV or, if that minimum is no hop away, by a way no higher than its lowest hop. The film wasn't annealed about it. Only the ion F⁻ was searched, between the film's atoms or in the place of an O that it pushes out. The first starts lay within about 3.5 Å of the chosen O, and were followed wherever they relaxed to. A formation energy has the Fermi level at the same method's conduction edge, counts F from ½F₂ at rest, and has Kumagai and Oba's correction for a charge's images. The edges are from a 2×2×2 mesh through Γ. Electrons that spread over more than a quarter of the atoms are the band's, and give no value. Atoms' charges and spins, lengths and harmonic wavenumbers are r²SCAN's, the last with all but the defect's own atoms held. A free energy adds the ideal gases, those atoms' modes and an O₂'s spin states, less the chosen O's three modes for each O of the film that those atoms include or replace, and no other change in the film's vibrations or edges. To see whether the glass itself had relaxed, each of r²SCAN's forms was undone and relaxed, which can miss a gain. A form one hop away wasn't, and may include one. It's the end of a hop that was recorded, and others may end lower. In, Ga and Zn count as bonded to O, F or N within 2.65, 2.35 and 2.5 Å, and to Cl within 0.35 more. Two anions are bonded within 2.1 Å, or 2.3 with Cl. A metal's count of O leaves out an added O₂. Its bond to O is broken or made if it passes that length by 0.15 Å on both sides. Coordinates are in Å from the middle of the defect's anions, or from the O that has most of a lone hole, as are a form's distances to the chosen site and to other forms. The film's change leaves out any atom that is added or taken out, with its bonds.", "film's_making": "The film is modelled by 7 cubic, periodic and stoichiometric cells of 177 atoms, with no surface and no hydrogen of their own. A learned potential cooled each from a melt, at 30 K/ps from 1,900 to 700 K, at no pressure. Most compositions were cooled more slowly, but those like this one then tend to crystallise. 1 more of this film's cells was dropped for beginning to crystallise. r²SCAN relaxed the cells to zero pressure, though a cube keeps a shear stress of about 1 GPa, and aged them: it put a vacancy (neutral, and +2) or a proton at each O, or a hydride beside each metal atom, relaxed, undid that and relaxed again, and kept any form that was over 0.04 eV lower with no O–O or metal–metal bond. A wider search can still find lower ones. A sputtered or ALD film isn't made so, and its structure may differ.", "known_errors": "At 30 sites of ten such defects in three compositions, r²SCAN's search was repeated with up to twice the starts and other random shakes. Of their 55 forms, 51 kept their energy within 0.05 eV. The other four differed by 0.3 to 0.5 eV (20 to 35% of r²SCAN's mean gap), two each way, so a search can miss a lower form. In cells four times as large, relaxed again in r²SCAN at the lower cutoff and with no new search, 55 formation energies moved by 0.13 eV, and 39 levels by 0.12 (root mean squares; both about 9% of that gap). Those of charged added O, of two holes and of two trapped electrons moved by up to 0.5. At the same structures, 16 r²SCAN levels differed in VASP by 0.04 eV, and 47 formation energies by 0.08 (root mean squares; 3 and 6% of that gap).", "lab_check": "No energy or level of this defect in an amorphous film was compared with a measurement, so those and their trends with composition are unchecked. In crystals, the enthalpies of making ZnF₂ and GaF₃ from their metals' oxides and F₂, with O₂ given off, were compared with measured ones, at 298 K and with r²SCAN's harmonic modes. HSE06's were 2.5% off (0.05 eV for each F; a root mean square), within our bar of 0.2 eV, r²SCAN's and DD-PBE0's 3%, and HISS's 6%. HSE06's gap of amorphous InGaZnO₄ is 21% under measured ones, and DD-PBE0's and HISS's are 8 to 9% over.", "cell": {"atoms": "In60 Ga6 Zn6 O105", "side_Å": 13.31, "film's_density_g/cm³": 6.57}, "site": "cell 2, site 77, an O that was chosen at random, apart from its cell's others", "cell's_gap_eV": {"r²SCAN": 1.1, "HSE06": 2.11, "DD-PBE0": 2.8, "HISS": 3.0, "HSE06, relaxed": 2.17}, "calculated_static_permittivity_in_the_correction": 14.6, "charges": [{"charge": "−1", "starting_structures": "45", "it_is": "a fluoride ion", "its_anions": [{"atom": "F", "its_metals_(and_how_many_O_each_has)": "In at 2.20 Å (5 O), Ga at 2.22 Å (4 O), In at 2.25 Å (6 O), In at 2.47 Å (5 O)", "Bader_charge_e": -0.81}], "from_the_chosen_site_Å": 2.56, "film's_change": {"furthest_move": "O by 1.30 Å", "move_over_0.5_Å": "3 O", "bonds_broken": "1 In–O and 2 Zn–O", "bonds_made": "1 In–O"}, "atoms_within_3.5_Å_xyz": "F 0.00 0.00 0.00; In 1.23 -1.23 -1.35; Ga -1.14 -1.62 1.01; In 1.11 1.96 -0.06; In -2.12 0.65 -1.08; O 0.09 -2.52 -0.10; O 2.50 0.31 -0.29; O -2.42 -0.38 0.74; O -0.62 2.09 -1.46; O 0.29 1.80 1.94; O -0.85 -0.44 -2.50; O -0.29 -1.38 2.64; Zn -0.07 0.48 3.35", "its_own_atoms'_wavenumbers_cm⁻¹": [362, 347, 245], "formation_energy_eV": {"r²SCAN": -2.51, "HSE06": -2.43, "DD-PBE0": -2.75, "HISS": -3.16, "HSE06, relaxed": -2.48}, "of_which_the_images'_correction_in_r²SCAN_eV": 0.06, "to_add_for_a_free_energy_eV": {"against": "1 bar of F₂", "100 °C": 0.34}}], "notes": ["At charge −1, the film doesn't go back once the defect is undone, but in r²SCAN stays 0.08 eV over where it began."], "note_on_the_runs": "A run of rough relaxations has up to four, with the time of all and the steps of the longest.", "run_times": ["rough r²SCAN relaxations of a search, in our DFT code, 13 runs (177 to 178 atoms): 114 to 2,143 s each on 4 vCPUs (AMD EPYC, Intel Xeon).", "relaxations with a learned potential, and not DFT (178 atoms): 7 s on one shared H100.", "r²SCAN relaxation and single point, in our DFT code, 3 runs (177 to 178 atoms): 293 to 447 s each on 8 vCPUs (AMD EPYC, Intel Xeon).", "single points in HSE06, DD-PBE0, HISS, with the search for lower states, in our DFT code (178 atoms): 75 s on one H100.", "HSE06 relaxation and single point, in our DFT code (178 atoms): 26 s on one H100.", "r²SCAN force constants by finite differences, in our DFT code, 2 runs (177 to 178 atoms): 409 to 852 s each on 8 vCPUs (AMD EPYC, Intel Xeon).", "the molecule F₂ in each method, with its modes, in our DFT code (2 atoms): 194 s on 8 vCPUs (AMD EPYC 9755).", "rough r²SCAN relaxations of a search, in our DFT code (177 atoms): 32 s on 8 vCPUs (AMD EPYC).", "single points in HSE06, DD-PBE0, HISS, with the search for lower states, in our DFT code (177 atoms): 40 s on one H200.", "HSE06 relaxation and single point, in our DFT code (177 atoms): 27 s on one H200.", "single points in r²SCAN, HSE06, DD-PBE0, HISS, with the search for lower states, in our DFT code (177 atoms): 156 s on one H200.", "single points in HSE06, with the search for lower states, in our DFT code (177 atoms): 43 s on one H200."]}